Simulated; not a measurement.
{"formula": "C4H8ClCuOS", "space_group": "P2_1/c", "property": "band gap under pressure", "method": {"name": "r²SCAN+rVV10, from cells of slightly less and more volume with the shape and atoms relaxed, at 0 K", "program": "dft", "known_error": "In our tests of r²SCAN on nine mostly stiff crystals without moments, the gap's dE/d ln V was on average 1.0 eV from the measured one and its dE/dP 7 meV per GPa, though a soft crystal's error per GPa can be many times that."}, "notes": ["Its molecules, chains or layers are only weakly bound to one another, so the modulus, and any slope per GPa, is rough.", "The remaining notes are on the crystal's structure and ground state.", "r²SCAN binds monovalent Cu in halides too weakly against divalent Cu and the metal, by 0.3 to 0.5 eV for each Cu atom in our tests against measurement. So it makes the real CuCl, CuBr and CuI unstable, and halides with less Cu too stable.", "r²SCAN+rVV10 puts Cu's and Ag's filled d levels too high, so such a compound's gap is typically 0.6 to 1.1 eV too narrow, and can close."], "caution": "Some of these results are doubtful; see the notes after them.", "values": {"gap_slope_with_pressure_meV_per_GPa": 18.9, "gap_slope_with_log_volume_eV": -0.32, "least_direct_gap_slope_with_log_volume_eV": -0.37, "hydrostatic_bulk_modulus_GPa": 16.7}, "structure": {"cell": {"a": 9.166, "b": 6.382, "c": 11.144, "beta": 103.36}, "sites": [["Cu", "4e", 0.0114, 0.0627, 0.142], ["H", "4e", 0.1032, 0.0545, 0.4354], ["H", "4e", 0.2366, 0.2567, 0.489], ["H", "4e", 0.2645, -0.0057, 0.6748], ["H", "4e", 0.2717, 0.5973, 0.8107], ["H", "4e", 0.3289, 0.5161, 0.3382], ["H", "4e", 0.361, 0.1361, 0.1766], ["H", "4e", 0.363, 0.5881, 0.9704], ["H", "4e", 0.5068, 0.1861, 0.7445], ["C", "4e", 0.1943, 0.1463, 0.4141], ["C", "4e", 0.2895, 0.0876, 0.7592], ["C", "4e", 0.3174, 0.0068, 0.3892], ["C", "4e", 0.4028, 0.2414, 0.2551], ["O", "4e", 0.4401, 0.1242, 0.3662], ["S", "4e", 0.112, 0.1966, 0.7788], ["Cl", "4e", 0.159, 0.6523, 0.5425]], "relaxed_in": "r²SCAN+rVV10", "starting_structure": "a measured one from the Crystallography Open Database"}, "ground_state": {"method": "r²SCAN+rVV10", "program": "dft", "energy_above_hull_meV_per_atom": 141, "band_gap_eV": 3.38, "magnetic_order": "none"}, "notes_on_the_results": {"notes": ["With 2% less and more volume (steps of 0.02 in ln V), and the shape and atoms relaxed, the pressure changes by +0.37 and −0.30 GPa, which is a bulk modulus of 16.7 GPa. Each 1% of volume changes a by 0.56%, b by 0.21% and c by 0.19%, and the angles too.", "The r²SCAN+rVV10 gap changes by +8 meV when squeezed and by −5 meV when stretched, so dE/d ln V is −0.32 eV and dE/dP is 18.9 meV per GPa.", "The least direct gap changes by +8 meV when squeezed and by −6 meV when stretched, so its dE/d ln V is −0.37 eV and its dE/dP is 22.0 meV per GPa.", "A slope of under 1 eV in the volume is within the method's error, so even its sign is unsure.", "The remaining notes are on the crystal's structure and ground state.", "Its volume ends 7% smaller than in the measured structure from which it began. The calculation leaves out thermal and zero-point expansion."]}, "run_times": {"this_property": ["r²SCAN+rVV10 relaxation in a fixed cell, 9 runs (64 atoms, 60 k-points): from 19 s (1 step) to 65 s (7 steps) on 16 vCPUs (AMD EPYC), summing to 7.3 min.", "r²SCAN+rVV10 single point with band energies, 3 runs (64 atoms, 18 k-points): from 14 s (bands at 32 k-points) to 18 s (bands at 38 k-points) on 16 vCPUs (AMD EPYC), summing to 47 s.", "Together these used 2.2 vCPU-hours."]}}